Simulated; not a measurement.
{"formula": "Zr2RuSi2", "space_group": "C2/m", "property": "plasma frequency and Fermi velocity", "method": {"name": "r²SCAN", "program": "The DFT code and BoltzTraP2 26.3.1", "known_error": "In our tests on 28 metals, its plasma frequencies missed the measured ones by 13% in the median and were mostly too high, most of all in the magnets Fe and FeSn, at 1.7 and 2.6 times the measured."}, "notes": ["BoltzTraP2 interpolated the bands from 348 irreducible k-points. The sums over the Fermi surface are at 300 K, without spin–orbit coupling. The plasma frequency is Drude's, unscreened. All electrons are taken to have one mean free path λ, which isn't calculated. Correlations that make electrons heavier are left out."], "structure": {"cell": {"a": 10.059, "b": 4.011, "c": 9.551, "beta": 118.36}, "sites": [["Zr", "4i", 0.0049, 0, 0.1787], ["Zr", "4i", 0.1849, 0, 0.5997], ["Ru", "4i", 0.2763, 0, 0.1265], ["Si", "4i", 0.3585, 0, 0.9282], ["Si", "4i", 0.4845, 0, 0.6215]], "relaxed_in": "r²SCAN", "starting_structure": "a calculated one from the Alexandria database"}, "values": {"plasma_frequency_eV": 2.54, "rms_fermi_velocity_1e5_m_per_s": 3.26, "resistivity_times_mean_free_path_1e-16_ohm_m2": 26.2, "lowest_plasma_frequency_eV": 2.21, "highest_plasma_frequency_eV": 2.84, "resistivity_times_mean_free_path_along_best_axis_1e-16_ohm_m2": 22.4, "resistivity_times_mean_free_path_along_worst_axis_1e-16_ohm_m2": 33.1}, "ground_state": {"method": "r²SCAN", "program": "dft", "energy_above_hull_meV_per_atom": 19, "magnetic_order": "none"}, "notes_on_the_results": {"notes": ["The plasma frequency is 2.84 eV at 6° from the normal to the bc plane, 2.53 along b and 2.21 at 6° from c, with a root mean square of 2.54. On their own k-mesh, these sums have 0.39 states per eV and atom at the Fermi level.", "The resistivity times λ is 22.4 × 10⁻¹⁶ Ω m² at 12° from the normal to the bc plane, 25.4 along b and 33.1 at 12° from c, with a harmonic mean of 26.2."]}, "run_times": {"this_property": ["r²SCAN single point with band energies, 3 runs (10 atoms, 288 k-points): from 11 s (bands at 134 k-points) to 16 s (bands at 320 k-points) on 16 vCPUs (AMD EPYC), summing to 38 s.", "BoltzTraP2, band interpolation and Boltzmann transport, 2 runs (10 atoms, 6 bands): 4 s (134 irreducible k-points) and 4 s (348 irreducible k-points) on 4 vCPUs (AMD EPYC).", "Together these used 11 vCPU-minutes."]}}